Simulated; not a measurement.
{"formula": "BaYAgTe2S", "space_group": "Cmcm", "property": "spin–orbit splittings at the band edges", "method": {"name": "r²SCAN with spin–orbit coupling", "program": "dft", "known_error": "In our tests on 11 semiconductors with no atom heavier than tellurium, r²SCAN's split-off energies were typically 5% under the measured ones (in Carrier and Wei, arXiv:cond-mat/0403409), while its gaps are usually too narrow, and its spin splittings have had only one test against measurement (Sakano et al., arXiv:1205.3005)."}, "notes": ["The bands, and so the gap, were made self-consistent with spin–orbit coupling, with no atom moved.", "The crystal has an inversion, which with time reversal keeps every level twofold, so no band's spins are split.", "Coordinates of k are in the reciprocal axes of the conventional cell.", "The remaining notes are on the crystal's structure and ground state.", "r²SCAN+rVV10 puts Cu's and Ag's filled d levels too high, so such a compound's gap is typically 0.6 to 1.1 eV too narrow, and can close.", "With spin–orbit coupling a gap in r²SCAN+rVV10 is usually too narrow, so it needn't be nearer the real one than the gap without."], "caution": "Some of these results are doubtful; see the notes after them.", "values": {"r²SCAN_gap_without_the_coupling_eV": 1.18, "r²SCAN_gap_with_the_coupling_eV": 1.04, "valence_top_at": "Γ", "conduction_bottom_at": "zone-boundary point k = (0, 1, 0)", "valence_spin_splitting_meV": 0, "valence_spin_splitting_coefficient_α_eV_Å": 0, "conduction_spin_splitting_meV": 0, "conduction_spin_splitting_coefficient_α_eV_Å": 0}, "structure": {"cell": {"a": 4.404, "b": 14.74, "c": 10.723}, "sites": [["Ag", "4c", 0, 0.4791, 0.25], ["Ba", "4c", 0, 0.7298, 0.25], ["Y", "4a", 0, 0, 0], ["Te", "8f", 0, 0.3577, 0.0528], ["S", "4c", 0, 0.0692, 0.25]], "relaxed_in": "r²SCAN+rVV10", "starting_structure": "a calculated one from the Open Quantum Materials Database"}, "ground_state": {"method": "r²SCAN+rVV10", "program": "dft", "energy_above_hull_meV_per_atom": 37, "magnetic_order": "none"}, "notes_on_the_results": {"notes": ["Without the coupling, the valence edge at Γ has three levels within 169 meV. With it, the second pair of levels there lies 98 meV lower than the first, and the third 318 meV lower. The closest fit to one threefold level has a split-off energy of 240 meV. That doesn't count as a value, since without the coupling another level lies only 194 meV beyond them, and may be among those pairs.", "Without the coupling, the conduction edge isn't a threefold level that lies clear of the other bands, so it gets no split-off energy."]}, "run_times": {"this_property": ["r²SCAN single point, 2 runs (12 atoms): 17 s (45 k-points) and 34 s (120 k-points) on 4 vCPUs (AMD EPYC).", "r²SCAN single point with band energies (12 atoms, 45 k-points, bands at 52 k-points): 9 s on 16 vCPUs (AMD EPYC).", "r²SCAN single point with band energies, 2 runs (12 atoms, 45 k-points): 14 s (bands at 8 k-points) and 30 s (bands at 16 k-points) on 4 vCPUs.", "r²SCAN+SOC single point with band energies (12 atoms, 45 k-points, with a search for the band edges over many further k-points): 21 s on 16 vCPUs (AMD EPYC).", "Together these used 14 vCPU-minutes."]}}